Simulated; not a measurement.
{"series": "Responses to fields and strains: Al0.67Sc0.33N with 6 X on cation sites and 2 anion vacancies, in a cell of 48 formula units, stress-free", "what_changes": "the element X", "about": "These values are gathered from the members' own records, and the series may have further members that aren't given here. A pair of members is compared in the methods that have both. The methods disagree on it if two put it in opposite orders, each by more than any stated margin, and it's otherwise too close to tell if one is within that margin. Signs are counted likewise. A percentage is null where the mean size is within the margin. Agreement between methods doesn't show that they're right.", "quantities": [{"quantity": "the wurtzite phase's static permittivity along c", "methods_and_checks": ["DFT, for one domain at 0 K, from structures that the learned potential PET-MAD proposed. Each functional has its own relaxations. Against measurements, the static permittivity of stress-free cells in r²SCAN+rVV10 had errors of −35 to +15% (9 values) in AlN and its alloys."], "members": [{"member": "Mg", "r²SCAN+rVV10": 14.88, "r²SCAN": 14.82, "PBEsol": 16.3, "LDA": 16.24, "HSE06": 14.58}, {"member": "Ca", "note": "Its own record lists a doubt. The wurtzite phase's ions don't respond linearly to strains of ±0.5% in r²SCAN+rVV10, so its linear values may hold only for much smaller ones.", "r²SCAN+rVV10": 16.73, "r²SCAN": 16.08, "HSE06": 16.03}, {"member": "Zn", "r²SCAN+rVV10": 14.68, "r²SCAN": 14.6, "PBEsol": 15.87, "LDA": 15.74, "HSE06": 14.26}, {"member": "Be", "r²SCAN+rVV10": 15.32, "r²SCAN": 15.33, "PBEsol": 16.61, "LDA": 16.43, "HSE06": 15.06}], "agreement": {"margin": 0.05, "all methods": {"on_each_member's_sign": {"agree": 4, "disagree": 0}, "on_each_pair's_order": {"agree": 6, "disagree": 0}}, "r²SCAN against r²SCAN+rVV10": {"on_each_member's_sign": {"agree": 4, "disagree": 0}, "on_each_pair's_order": {"agree": 6, "disagree": 0}, "mean_difference": -0.195, "mean_absolute_difference_as_percent_of_the_mean_size": 1.3, "mean_absolute_difference_in_changes_between_members_as_percent_of_their_mean_size": 30.3}, "HSE06 against r²SCAN+rVV10": {"on_each_member's_sign": {"agree": 4, "disagree": 0}, "on_each_pair's_order": {"agree": 6, "disagree": 0}, "mean_difference": -0.42, "mean_absolute_difference_as_percent_of_the_mean_size": 2.7, "mean_absolute_difference_in_changes_between_members_as_percent_of_their_mean_size": 21.9}, "PBEsol against r²SCAN+rVV10": {"on_each_member's_sign": {"agree": 3, "disagree": 0}, "on_each_pair's_order": {"agree": 3, "disagree": 0}, "mean_difference": 1.3, "mean_absolute_difference_as_percent_of_the_mean_size": 8.7, "mean_absolute_difference_in_changes_between_members_as_percent_of_their_mean_size": 35.9}, "LDA against r²SCAN+rVV10": {"on_each_member's_sign": {"agree": 3, "disagree": 0}, "on_each_pair's_order": {"agree": 3, "disagree": 0}, "mean_difference": 1.18, "mean_absolute_difference_as_percent_of_the_mean_size": 7.9, "mean_absolute_difference_in_changes_between_members_as_percent_of_their_mean_size": 46.9}}}, {"quantity": "the wurtzite phase's e33, in C/m²", "methods_and_checks": ["DFT, for one domain at 0 K, from structures that the learned potential PET-MAD proposed. Each functional has its own relaxations. Against measurements, the constants e of stress-free cells in r²SCAN+rVV10 had errors of −13 to +24% (14 values) in AlN and its alloys."], "members": [{"member": "Mg", "r²SCAN+rVV10": 2.81, "r²SCAN": 2.69, "PBEsol": 3.08, "LDA": 3.3, "HSE06": 2.75}, {"member": "Ca", "note": "Its own record lists a doubt. The wurtzite phase's ions don't respond linearly to strains of ±0.5% in r²SCAN+rVV10, so its linear values may hold only for much smaller ones.", "r²SCAN+rVV10": 3.11, "r²SCAN": 2.9, "HSE06": 3.03}, {"member": "Zn", "r²SCAN+rVV10": 2.5, "r²SCAN": 2.45, "PBEsol": 2.64, "LDA": 2.74, "HSE06": 2.49}, {"member": "Be", "r²SCAN+rVV10": 2.8, "r²SCAN": 2.74, "PBEsol": 3.01, "LDA": 3.14, "HSE06": 2.83}], "agreement": {"margin": 0.015, "all methods": {"on_each_member's_sign": {"agree": 4, "disagree": 0}, "on_each_pair's_order": {"agree": 5, "disagree": 1}}, "r²SCAN against r²SCAN+rVV10": {"on_each_member's_sign": {"agree": 4, "disagree": 0}, "on_each_pair's_order": {"agree": 5, "disagree": 0, "too_close_to_tell": 1}, "mean_difference": -0.11, "mean_absolute_difference_as_percent_of_the_mean_size": 3.9, "mean_absolute_difference_in_changes_between_members_as_percent_of_their_mean_size": 29.3}, "HSE06 against r²SCAN+rVV10": {"on_each_member's_sign": {"agree": 4, "disagree": 0}, "on_each_pair's_order": {"agree": 5, "disagree": 0, "too_close_to_tell": 1}, "mean_difference": -0.03, "mean_absolute_difference_as_percent_of_the_mean_size": 1.6, "mean_absolute_difference_in_changes_between_members_as_percent_of_their_mean_size": 20.7}, "PBEsol against r²SCAN+rVV10": {"on_each_member's_sign": {"agree": 3, "disagree": 0}, "on_each_pair's_order": {"agree": 2, "disagree": 0, "too_close_to_tell": 1}, "mean_difference": 0.207, "mean_absolute_difference_as_percent_of_the_mean_size": 7.6, "mean_absolute_difference_in_changes_between_members_as_percent_of_their_mean_size": 41.9}, "LDA against r²SCAN+rVV10": {"on_each_member's_sign": {"agree": 3, "disagree": 0}, "on_each_pair's_order": {"agree": 2, "disagree": 0, "too_close_to_tell": 1}, "mean_difference": 0.357, "mean_absolute_difference_as_percent_of_the_mean_size": 13.2, "mean_absolute_difference_in_changes_between_members_as_percent_of_their_mean_size": 80.6}}}, {"quantity": "the wurtzite phase's d33 with its plane clamped, in pm/V", "methods_and_checks": ["DFT, for one domain at 0 K, from structures that the learned potential PET-MAD proposed. Each functional has its own relaxations. Against measurements, the constants d of stress-free cells in r²SCAN+rVV10 had errors of −22 to +28% (9 values) in AlN and its alloys."], "members": [{"member": "Mg", "r²SCAN+rVV10": 18.17, "r²SCAN": 16.97, "PBEsol": 23.85, "LDA": 25.79, "HSE06": 17.68}, {"member": "Ca", "note": "Its own record lists a doubt. The wurtzite phase's ions don't respond linearly to strains of ±0.5% in r²SCAN+rVV10, so its linear values may hold only for much smaller ones.", "r²SCAN+rVV10": 21.22, "r²SCAN": 19.19, "HSE06": 20.88}, {"member": "Zn", "r²SCAN+rVV10": 13.84, "r²SCAN": 13.42, "PBEsol": 16.31, "LDA": 16.4, "HSE06": 13.86}, {"member": "Be", "r²SCAN+rVV10": 15.76, "r²SCAN": 15.43, "PBEsol": 19.43, "LDA": 19.55, "HSE06": 16.28}], "agreement": {"margin": 0.05, "all methods": {"on_each_member's_sign": {"agree": 4, "disagree": 0}, "on_each_pair's_order": {"agree": 6, "disagree": 0}}, "r²SCAN against r²SCAN+rVV10": {"on_each_member's_sign": {"agree": 4, "disagree": 0}, "on_each_pair's_order": {"agree": 6, "disagree": 0}, "mean_difference": -0.995, "mean_absolute_difference_as_percent_of_the_mean_size": 5.8, "mean_absolute_difference_in_changes_between_members_as_percent_of_their_mean_size": 24.0}, "HSE06 against r²SCAN+rVV10": {"on_each_member's_sign": {"agree": 4, "disagree": 0}, "on_each_pair's_order": {"agree": 6, "disagree": 0}, "mean_difference": -0.0725, "mean_absolute_difference_as_percent_of_the_mean_size": 2.0, "mean_absolute_difference_in_changes_between_members_as_percent_of_their_mean_size": 13.8}, "PBEsol against r²SCAN+rVV10": {"on_each_member's_sign": {"agree": 3, "disagree": 0}, "on_each_pair's_order": {"agree": 3, "disagree": 0}, "mean_difference": 3.94, "mean_absolute_difference_as_percent_of_the_mean_size": 24.7, "mean_absolute_difference_in_changes_between_members_as_percent_of_their_mean_size": 74.1}, "LDA against r²SCAN+rVV10": {"on_each_member's_sign": {"agree": 3, "disagree": 0}, "on_each_pair's_order": {"agree": 3, "disagree": 0}, "mean_difference": 4.66, "mean_absolute_difference_as_percent_of_the_mean_size": 29.2, "mean_absolute_difference_in_changes_between_members_as_percent_of_their_mean_size": 116.9}}}, {"quantity": "the wurtzite phase's thickness coupling kt², in %", "methods_and_checks": ["DFT, for one domain at 0 K, from structures that the learned potential PET-MAD proposed. Each functional has its own relaxations. Against measurements, the coupling of stress-free cells in r²SCAN+rVV10 had errors of −4 to +94% (7 values) in AlN and its alloys."], "members": [{"member": "Mg", "r²SCAN+rVV10": 27.9, "r²SCAN": 25.8, "PBEsol": 33.7, "LDA": 37.1, "HSE06": 27.4}, {"member": "Ca", "note": "Its own record lists a doubt. The wurtzite phase's ions don't respond linearly to strains of ±0.5% in r²SCAN+rVV10, so its linear values may hold only for much smaller ones.", "r²SCAN+rVV10": 30.8, "r²SCAN": 28.1, "HSE06": 30.9}, {"member": "Zn", "r²SCAN+rVV10": 21.1, "r²SCAN": 20.2, "PBEsol": 23.4, "LDA": 24.4, "HSE06": 21.4}, {"member": "Be", "r²SCAN+rVV10": 24.5, "r²SCAN": 23.8, "PBEsol": 28.5, "LDA": 29.7, "HSE06": 25.7}], "agreement": {"margin": 0.15, "all methods": {"on_each_member's_sign": {"agree": 4, "disagree": 0}, "on_each_pair's_order": {"agree": 6, "disagree": 0}}, "r²SCAN against r²SCAN+rVV10": {"on_each_member's_sign": {"agree": 4, "disagree": 0}, "on_each_pair's_order": {"agree": 6, "disagree": 0}, "mean_difference": -1.6, "mean_absolute_difference_as_percent_of_the_mean_size": 6.1, "mean_absolute_difference_in_changes_between_members_as_percent_of_their_mean_size": 22.2}, "HSE06 against r²SCAN+rVV10": {"on_each_member's_sign": {"agree": 4, "disagree": 0}, "on_each_pair's_order": {"agree": 6, "disagree": 0}, "mean_difference": 0.275, "mean_absolute_difference_as_percent_of_the_mean_size": 2.0, "mean_absolute_difference_in_changes_between_members_as_percent_of_their_mean_size": 16.3}, "PBEsol against r²SCAN+rVV10": {"on_each_member's_sign": {"agree": 3, "disagree": 0}, "on_each_pair's_order": {"agree": 3, "disagree": 0}, "mean_difference": 4.03, "mean_absolute_difference_as_percent_of_the_mean_size": 16.5, "mean_absolute_difference_in_changes_between_members_as_percent_of_their_mean_size": 51.5}, "LDA against r²SCAN+rVV10": {"on_each_member's_sign": {"agree": 3, "disagree": 0}, "on_each_pair's_order": {"agree": 3, "disagree": 0}, "mean_difference": 5.9, "mean_absolute_difference_as_percent_of_the_mean_size": 24.1, "mean_absolute_difference_in_changes_between_members_as_percent_of_their_mean_size": 86.8}}}, {"quantity": "the wurtzite phase's C33, in GPa", "methods_and_checks": ["DFT, for one domain at 0 K, from structures that the learned potential PET-MAD proposed. Each functional has its own relaxations. Against measurements, the stiffness of stress-free cells in r²SCAN+rVV10 had errors of −16 to +14% (19 values) in AlN and its alloys."], "members": [{"member": "Mg", "r²SCAN+rVV10": 155.0, "r²SCAN": 158.0, "PBEsol": 129.0, "LDA": 128.0, "HSE06": 156.0}, {"member": "Ca", "note": "Its own record lists a doubt. The wurtzite phase's ions don't respond linearly to strains of ±0.5% in r²SCAN+rVV10, so its linear values may hold only for much smaller ones.", "r²SCAN+rVV10": 147.0, "r²SCAN": 151.0, "HSE06": 145.0}, {"member": "Zn", "r²SCAN+rVV10": 181.0, "r²SCAN": 182.0, "PBEsol": 162.0, "LDA": 167.0, "HSE06": 179.0}, {"member": "Be", "r²SCAN+rVV10": 178.0, "r²SCAN": 178.0, "PBEsol": 155.0, "LDA": 161.0, "HSE06": 174.0}], "agreement": {"margin": 1.5, "all methods": {"on_each_member's_sign": {"agree": 4, "disagree": 0}, "on_each_pair's_order": {"agree": 6, "disagree": 0}}, "r²SCAN against r²SCAN+rVV10": {"on_each_member's_sign": {"agree": 4, "disagree": 0}, "on_each_pair's_order": {"agree": 6, "disagree": 0}, "mean_difference": 2.0, "mean_absolute_difference_as_percent_of_the_mean_size": 1.2, "mean_absolute_difference_in_changes_between_members_as_percent_of_their_mean_size": 11.2}, "HSE06 against r²SCAN+rVV10": {"on_each_member's_sign": {"agree": 4, "disagree": 0}, "on_each_pair's_order": {"agree": 6, "disagree": 0}, "mean_difference": -1.75, "mean_absolute_difference_as_percent_of_the_mean_size": 1.4, "mean_absolute_difference_in_changes_between_members_as_percent_of_their_mean_size": 12.0}, "PBEsol against r²SCAN+rVV10": {"on_each_member's_sign": {"agree": 3, "disagree": 0}, "on_each_pair's_order": {"agree": 3, "disagree": 0}, "mean_difference": -22.7, "mean_absolute_difference_as_percent_of_the_mean_size": 13.2, "mean_absolute_difference_in_changes_between_members_as_percent_of_their_mean_size": 26.9}, "LDA against r²SCAN+rVV10": {"on_each_member's_sign": {"agree": 3, "disagree": 0}, "on_each_pair's_order": {"agree": 3, "disagree": 0}, "mean_difference": -19.3, "mean_absolute_difference_as_percent_of_the_mean_size": 11.3, "mean_absolute_difference_in_changes_between_members_as_percent_of_their_mean_size": 50.0}}}]}